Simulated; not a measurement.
{"step": "MoO2(HCl)NCl* → MoO2NCl* + HCl*", "face": "β-Mo₂N(001)", "about": "Part of a network of reactions for the thermal atomic layer deposition of Mo2N on itself. In rev-vdW-DF2 it had the lowest surface energy of 12 endings with the film's own formula, of 8 low-index faces that aren't polar, each in its smallest cell. In rev-vdW-DF2's tests of this slab with Cl, CO and an adatom, a finer k-mesh than the energies' moved an energy of adsorption by up to 0.03 eV (1.3%), a wider cell (where the site was the same) by 0.01 eV (0.4%), and more held layers by 0.01 eV (0.6%), where the percentages are of those energies' mean size. In rev-vdW-DF2 3.5% of the bulk crystal's phonon modes are imaginary, down to 125i cm⁻¹, so it may distort, though this slab didn't. By that functional's static energies this ending would take up more N wherever the film is stable, so a lone fragment here binds to a face that would probably be partly covered. Vibrations are taken on a rigid slab, so by the reduced mass the stretch of a bond to one of its N, other than H's, can be a quarter or more too low. The film is taken to be this form of the crystal, though it may grow in another, or be amorphous.", "method": "Plane-wave PAW DFT in our DFT code. rev-vdW-DF2 made the structures and vibrations, from starts that learned potentials proposed, and r²SCAN+rVV10, optB88-vdW and RPBE are single points on those structures. optB88-vdW is close kin to rev-vdW-DF2, so their agreement shows little, and RPBE has no dispersion, so it binds large fragments too weakly. A star marks what is adsorbed. Each fragment is alone in its cell on a clean face, where a film that grows is crowded and rough. Energies are electronic, with no zero-point energy unless they say so. The slab is Mo72N36, with its lowest 72 atoms held, in a cell of 1.08 nm² by 30 Å, with a dipole correction. Its k-mesh is 2×2 shifted for structures and 3×3 shifted for energies, which are extrapolated from a Gaussian smearing of 0.2 eV. Each energy had a search for lower electronic states. rev-vdW-DF2's also tested for a magnet, and the other methods have spin only where it found one. Wavenumbers are with the slab held still, so by the reduced mass the stretch of a bond to one of its atoms is too low, by up to about half where that atom is much the lighter. Reactants and products are each at their lowest found, and apart, from runs that aren't among those timed here. Atoms count as bonded within 1.22 times the sum of their covalent radii plus 0.1 Å, and hollows of different stacking aren't told apart.", "search": "The learned potential PET-MAD began 36 scans and 80 guesses with the bonds half made, and refined the lowest, which it also tried at 24 other places. Another learned potential climbed from 32 copies of the lowest tops. DFT tried 3 of the lowest paths, and a lower one may exist. Moves between sites and conformers are taken to be faster than the step. One calculator jumped between all these structures, which is the likely cause of any warning on its trajectory's energy.", "known_errors": ["Against 15 barriers of small molecules on Ru, Rh, Ir and NiAl, derived from measurements (three are those of functionals that match molecular beams, one of them RPBE), the mean absolute error was 0.41 eV (46% of the mean size) in rev-vdW-DF2, 0.50 (55%) in r²SCAN+rVV10, 0.35 (39%) in optB88-vdW and 0.16 (18%) in RPBE. On average rev-vdW-DF2 put the 7 from the gas 0.56 eV (77%) too low, the 5 splittings on the surface 0.29 eV (31%) too low and the 3 recombinations 0.28 eV (22%) too high. In rev-vdW-DF2, 29 differences between them of over 0.2 eV (0.87 on average) were 58% off, and 86% had the right sign. So rev-vdW-DF2 missed our pass mark (0.2 eV and 25%, with differences under 50% off and 85% right in sign). RPBE met it. Trends between faces are barely tested. No measured case had a halogen, a precursor or a large ligand, or was on Mo or a silicide.", "In all 26 whole reactions that were checked against tabulated enthalpies (of metal halides, carbonyls and RuO₄), all four methods put the way from the gaseous precursor to the film too far uphill, by a mean 1.6 to 1.9 eV a molecule (47% to 57% of the mean size). Their spread doesn't show this error, and how it's shared among the steps is unknown.", "A random 162 steps were searched again on PET-MAD alone, about three times as hard and from another seed. In rev-vdW-DF2 its top was over 0.1 eV lower (about 14% of a typical barrier) in 24, and that much higher in 11. Only 10 of the lower ones were converged saddles that lead to the products, and those were at most 0.5 eV lower.", "As a test of the program alone, VASP made r²SCAN+rVV10 single points on the same structures for 1099 steps of smaller fragments without spin. Its barriers differed from our DFT code's by a mean 0.004 eV (0.6% of their mean size), and by at most 0.03."], "outcome": "On the lowest proposed path DFT couldn't converge this step's saddle, so the barrier is only an estimate, which may be too high or too low. The top is no stationary point: DFT relaxed it with its reacting coordinates held where PET-MAD's path was highest, and with springs on any other bond within the adsorbate that was about to part. Its distances from the slab were held too, as a first relaxation slid away from that point or was otherwise unsound. ", "reaction_energy_eV": {"rev-vdW-DF2": -0.14, "r²SCAN+rVV10": -0.16, "optB88-vdW": -0.11, "RPBE": 0.06, "range": "0.22 eV, 187% of their mean size (0.05 eV without RPBE)", "signs": "differ, but only by RPBE's"}, "in_rev-vdW-DF2": {"apart": {"MoO2(HCl)NCl*": "Mo to 4 Mo; Cl to 1 Mo; N to 1 Mo; O to 1 Mo (×2)", "MoO2NCl*": "Mo to 4 Mo; Cl to 1 Mo; N to 1 Mo; O to 1 Mo (×2)", "HCl*": "Cl to 1 Mo"}, "at_the_top": {"bonds_to_the_slab_Å": {"Mo1–Mo(s)": [2.65, 2.71, 2.73, 3.01], "Cl4–Mo(s)": [2.46], "N5–Mo(s)": [1.74], "O6–Mo(s)": [1.96], "O7–Mo(s)": [1.98]}, "own_bonds_Å": {"Cl2–H3": 1.33, "Mo1–Cl4": 2.56, "Mo1–N5": 2.05, "Mo1–O6": 1.92, "Mo1–O7": 1.83}, "bader_charge_e": -1.95, "bader_charges_e": {"Mo1": 1.56, "Cl2": -0.41, "H3": 0.36, "Cl4": -0.55, "N5": -0.97, "O6": -1.01, "O7": -0.92}, "work_function_eV": {"clean": 4.15, "with_it": 5.56}, "d_band_centre_of_the_bonded_atoms_when_clean_eV": -0.3, "largest_move_of_a_slab_atom_Å": 0.38, "wavenumbers_cm-1": "21i 12i 92 114 123 147 174 219 244 270 273 313 413 422 480 518 598 637 706 816 2345", "structure_Å": "Mo1 0.00 0.00 1.70; Cl2 2.02 -2.30 4.54; H3 1.91 -1.84 3.30; Cl4 1.71 1.85 2.17; N5 -1.30 1.58 1.84; O6 1.53 -1.14 1.80; O7 -1.36 -1.22 1.73; Mo(s) 1.51 1.70 -0.27; Mo(s) -1.44 -1.20 -0.25; Mo(s) 1.45 -1.20 -0.16; Mo(s) -1.42 1.71 0.11"}}, "run_times": ["a search for a fragment's poses with the learned potential PET-MAD (115 atoms): 2,339 s on 16 vCPUs (Intel Xeon).", "a search for a step's saddles with the learned potential PET-MAD (115 atoms): 2,253 s on 16 vCPUs (AMD EPYC).", "rev-vdW-DF2 search for a saddle and its ends in our DFT code, with the learned potential PET-MAD choosing the steps, 2 runs (115 atoms): 2,242 to 3,802 s each on 16 vCPUs (AMD EPYC).", "rev-vdW-DF2 relaxation of a slab in our DFT code (108 atoms): 56 s on 16 vCPUs (AMD EPYC).", "rev-vdW-DF2 single point on a slab in our DFT code, with a search for lower electronic states, 3 runs (108 to 115 atoms): 44 to 1,712 s each on 16 vCPUs (AMD EPYC, Intel Xeon).", "r²SCAN+rVV10 single point on a slab in our DFT code, with a search for lower electronic states, 2 runs (108 to 115 atoms): 206 to 750 s each on 16 vCPUs (AMD EPYC, Intel Xeon).", "optB88-vdW single point on a slab in our DFT code, with a search for lower electronic states, 2 runs (108 to 115 atoms): 83 to 107 s each on 16 vCPUs (AMD EPYC, Intel Xeon).", "RPBE single point on a slab in our DFT code, with a search for lower electronic states, 2 runs (108 to 115 atoms): 61 to 133 s each on 16 vCPUs (AMD EPYC, Intel Xeon).", "searches for saddles and their ends with a learned potential, and not DFT (115 atoms): 38 s on one shared H100.", "rev-vdW-DF2 relaxation of a held top in our DFT code, with the learned potential PET-MAD choosing the steps (115 atoms): 160 s on 16 vCPUs (AMD EPYC).", "rev-vdW-DF2 force constants of an adsorbate by finite differences in our DFT code, 2 runs (115 atoms): 486 to 1,449 s each on 16 vCPUs (AMD EPYC, Intel Xeon)."]}